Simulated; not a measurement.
{"formula": "Mg(NH3)(H5BN)2", "space_group": "P2_1/c", "property": "effective masses", "method": {"name": "r²SCAN+rVV10 without spin–orbit coupling or phonons, as the bare bands' conductivity masses, averaged over each edge's carriers at 300 K", "program": "The DFT code and BoltzTraP2 26.3.1", "known_error": "We have no test on bands as narrow as its holes', whose masses depend strongly on the functional, and whose real carriers often hop as small polarons, while in our tests the electrons' masses of 12 semiconductors were 8% off HSE06's."}, "notes": ["The layers lie in the bc plane.", "A carrier's mass is the harmonic mean over directions.", "The distance to the next band is the least at one k-point, among the states within 0.1 eV of the edge.", "Coordinates of k are in the reciprocal axes of the conventional cell.", "The remaining notes are on the crystal's structure and ground state.", "The gap in r²SCAN+rVV10 is typically 20 to 30% too narrow, by our tests."], "structure": {"cell": {"a": 7.816, "b": 8.923, "c": 8.526, "beta": 95.29}, "sites": [["N", "4e", 0.0322, 0.0038, 0.2164], ["N", "4e", 0.3311, 0.6081, 0.9724], ["N", "4e", 0.414, 0.1241, 0.165], ["H", "4e", -0.0023, 0.0802, 0.1305], ["H", "4e", 0.0118, 0.0584, 0.318], ["H", "4e", 0.0577, 0.6995, 0.9955], ["H", "4e", 0.0583, 0.0788, 0.7943], ["H", "4e", 0.2197, 0.7175, 0.1868], ["H", "4e", 0.2608, 0.1561, 0.6718], ["H", "4e", 0.2448, 0.6492, 0.498], ["H", "4e", 0.3158, 0.507, 0.0253], ["H", "4e", 0.2743, 0.224, 0.3702], ["H", "4e", 0.3985, 0.1451, 0.0472], ["H", "4e", 0.4548, 0.6384, 0.0056], ["H", "4e", 0.4758, 0.1624, 0.8163], ["H", "4e", 0.4578, 0.6056, 0.3112], ["Mg", "4e", 0.2917, 0.5712, 0.7283], ["B", "4e", 0.2083, 0.7228, 0.0401], ["B", "4e", 0.3531, 0.2375, 0.7582]], "relaxed_in": "r²SCAN+rVV10", "starting_structure": "a calculated one from the Materials Project"}, "values": {"electron_mass_mₑ": 1.4, "electron_masses_by_direction_mₑ": {"at 16° from the normal to the ab plane": 0.82, "along b": 1.6, "at 16° from a": 4.5}, "electron_mass_within_layers_mₑ": 1.2, "electron_density_of_states_mass_mₑ": 3.4, "effective_density_of_conduction_states_at_300_K_per_cm3": 1.6e+20, "conduction_bottom_at": "near k = (0.09, 0.38, −0.04)", "distance_to_the_next_conduction_band_eV": 0.0, "hole_mass_mₑ": 3.9, "hole_masses_by_direction_mₑ": {"along b": 1.5, "at 5° from [10−1]": 14, "at 10° from [101]": 20}, "hole_mass_within_layers_mₑ": 2.8, "hole_density_of_states_mass_mₑ": 7.3, "effective_density_of_valence_states_at_300_K_per_cm3": 5e+20, "valence_top_at": "near k = (0.04, 0, 0.4)", "distance_to_the_next_valence_band_eV": 0.0}, "ground_state": {"method": "r²SCAN+rVV10", "program": "dft", "energy_above_hull_meV_per_atom": 13, "magnetic_order": "none"}, "run_times": {"this_property": ["r²SCAN+rVV10 single point with band energies, 7 runs (76 atoms, 3×3×3 k-mesh): from 10 s (bands at 2 k-points) to 46 s (bands at 320 k-points) on 16 vCPUs (AMD EPYC), summing to 3.4 min.", "BoltzTraP2, band interpolation and Boltzmann transport (76 atoms, 7 bands, 591 irreducible k-points): 13 s on 4 vCPUs (AMD EPYC).", "Together these used 55 vCPU-minutes."]}}